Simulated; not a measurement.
{"formula": "Ac2PuO6", "space_group": "Pnnm", "property": "relaxed structure and formation energy", "method": {"name": "r²SCAN+U (U = 1 eV on Pu)", "program": "dft", "known_error": "On 18 oxides and halides of Np and Pu in our tests, each left out of the fit of its elements' energies, it missed measured formation enthalpies by 0.04 eV per atom on average, but, partly against estimated enthalpies, it put some halides 0.05 to 0.27 too low."}, "notes": ["A learned potential took the relaxation's first steps, and DFT finished it. No distortion of lower symmetry was looked for, except any that an order of spins or orbitals brings, so the crystal may be unstable against one.", "The values with spin–orbit coupling rest on a further run, with no atom moved and the spins started along c. All the others leave it out.", "The hull is built from a list of measured and predicted phases of these elements, in the same method. Most of those were relaxed by a learned potential and then loosely by DFT, which in a few left the potential's cell as it was.", "The energies of the metals with a U, and of O₂, F₂ and Cl₂, each have a shift that is fitted to measured formation enthalpies.", "The density takes Pu's mass number as 244.", "A label such as O1 counts that element's sites, in the structure's order.", "The formation energy is relative to fcc Ac, Pu's fitted energy and O₂'s fitted energy.", "Our list of phases has no other structure of this formula, so none was compared.", "The moments on plutonium are the spins alone, without the orbital moment, which opposes the spin and is usually as large or larger. The real moments on plutonium, and their order, may be quite different, or they may vanish.", "Actinium and plutonium have no stable isotopes, so this crystal is radioactive.", "The formation energy isn't corrected for spin–orbit coupling.", "In our tests on NpO₂ and PuO₂, the gap in r²SCAN+U was 0.9 to 1.4 eV too narrow (against the measured gaps in McCleskey et al., J. Appl. Phys. 113, 013515, 2013).", "r²SCAN+U can choose the wrong magnetic order, or give one to a crystal that really has none."], "caution": "Some of these results are doubtful; see the notes after them.", "values": {"formation_energy_eV_per_atom": -3.275, "energy_above_hull_meV_per_atom": 81, "band_gap_eV": 1.38, "gap_is_direct": true, "least_direct_gap_eV": 1.38, "density_g_per_cm3": 7.31, "volume_Å3_per_atom": 20.05, "magnetic_order": "ferromagnetic", "kind_of_order_is_decided_in_this_method": false, "net_moment_μB_per_formula_unit": 2.0, "band_gap_with_spin_orbit_eV": 1.3, "dimensions_of_bonding": 3, "is_polar": false, "nearest_neighbours_Å": {"Pu–O": 1.97, "Ac–O": 2.43}, "neighbours": {"Ac": "6 O (2 at 2.43, 2 at 2.50 and 2 at 2.70 Å)", "Pu": "6 O (2 at 1.97 and 4 at 2.12 Å) [PuO₆ octahedron, angles 85 to 95°]", "O1": "1 Pu at 1.97 Å and 2 Ac at 2.70 Å", "O2": "1 Pu at 2.12 Å and 2 Ac at 2.43 and 2.50 Å"}, "shortest_distances_of_other_pairs_Å": {"Ac–Pu": 3.7}, "lowest_mixture_of_other_formulas": [{"formula": "AcPuO4", "space_group": "C2/c", "share_of_atoms": 0.667, "formation_energy_eV_per_atom": -3.441, "structure_is_from": "our own calculations"}, {"formula": "Ac2O2(O2)", "space_group": "C2/m", "share_of_atoms": 0.333, "formation_energy_eV_per_atom": -3.186, "structure_is_by_analogy": true}], "energy_above_that_mixture_meV_per_atom": 81}, "structure": {"cell": {"a": 6.064, "b": 6.173, "c": 9.641}, "sites": [["Ac", "4e", 0, 0, 0.28], ["Pu", "2c", 0, 0.5, 0], ["O", "4g", 0.2798, 0.3391, 0], ["O", "8h", 0.1515, 0.6909, 0.1562]], "relaxed_in": "r²SCAN+U (U = 1 eV on Pu)", "before_relaxation": {"source": "a calculated one from the Alexandria database", "space_group": "Pnnm", "cell": {"a": 6.094, "b": 6.18, "c": 9.689}, "sites": [["Ac", "4e", 0, 0, 0.2835], ["Pu", "2c", 0, 0.5, 0], ["O", "4g", 0.2849, 0.3405, 0], ["O", "8h", 0.1481, 0.6912, 0.1564]]}}, "notes_on_the_results": {"notes": ["Another state ties with parallel spins, which are shown by convention.", "The lowest orders that were compared lie within 1 meV per magnetic atom of each other, so in this method the crystal would order only below about 10 K, if at all, unless other pairs of spins couple more strongly.", "Through its 6 O, Ac shares edges with 1 Ac and 2 Pu, and corners with 4 Ac (Ac–O–Ac 125°) and 2 Pu. Through its 6 O, Pu shares edges with 4 Ac, and corners with 4 Ac.", "The relaxed crystal is itself among the listed phases, one from Alexandria.", "The magnetic order is undecided, since the lowest states are too close to rank with confidence.", "The gap depends on the order: in r²SCAN+U and on the same k-points, another state, with opposed spins and no net moment, has a gap that is 0.13 eV wider.", "Occupations of the f shells' natural orbitals, out of 1 for each spin, with U = 1 eV on Pu: Pu, majority 0.99 × 2, 0.55, 0.39, 0.33, 0.20, 0.19 and minority 0.33, 0.24 × 2, 0.14 × 2, 0.07, 0.00. These 5f orbitals are found without spin–orbit coupling, which would mix them, so the real states are combinations of them.", "The electrons with a U may settle in several states, and this is the lowest that a search found in this cell.", "The band gap is direct, at the zone-boundary point k = (0.5, 0, 0.5). Both edges of the gap belong to the majority spin. The valence bands are as high at a point near k = (0.43, 0.03, 0.06), to within 0.01 eV. Here k is in the reciprocal axes of the conventional cell."]}, "run_times": {"relaxation_and_ground_state": ["The learned potential PET-OMat, first guess at the structure, which DFT may not use (18 atoms): 11 s on 4 vCPUs (AMD EPYC).", "r²SCAN+U single point, 11 runs: from 31 s (18 atoms, 24 k-points, light settings) to 2.6 min (36 atoms, 12 k-points, spin-polarised, light settings) on 4 vCPUs (Intel Xeon), summing to 16 min.", "r²SCAN+U single point, 7 runs (spin-polarised): from 36 s (36 atoms, 16 k-points, light settings) to 1.7 min (36 atoms, 72 k-points) on 16 vCPUs, summing to 7.5 min.", "r²SCAN+U search for the lowest filling of the orbitals, 2 runs (18 atoms, 8 k-points, spin-polarised, light settings): 37 to 51 s each on 4 vCPUs (Intel Xeon).", "r²SCAN+U relaxation (18 atoms, 36 k-points, spin-polarised, 8 steps): 1.8 min on 16 vCPUs (AMD EPYC).", "r²SCAN+U single point with band energies, 3 runs (18 atoms, spin-polarised): from 29 s (18 k-points, bands at 16 k-points) to 2.1 min (144 k-points, bands at 68 k-points) on 16 vCPUs, summing to 3.2 min.", "r²SCAN+U+SOC single point with band energies (18 atoms, 18 k-points, bands at 16 k-points): 3.0 min on 16 vCPUs (Intel Xeon).", "Together these used 5.3 vCPU-hours."]}}